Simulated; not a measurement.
{"formula": "BaCr6S8", "space_group": "R-3", "property": "orbital make-up of the electronic states", "method": {"name": "r²SCAN, with Löwdin's projections of the states", "program": "our DFT code", "known_error": "In our tests on 61 crystals, our DFT code and VASP agreed within 0.05 eV on a centre and 1 point on a share nine times in ten, but another choice of orbitals often changes a share by 10 to 60% of itself, and typically moves a centre by 0.1 eV, or by 0.3 for an early metal's d and 0.7 for a metal's p."}, "notes": ["Our DFT code projects the states on free atoms' orbitals, made orthogonal by Löwdin's method, and our own script averages over energy, so counts and shares are approximate.", "A shell's centre is the mean energy of the middle 80% of its filled states, over all its element's atoms, and its marks are the means around their 10% and 90% points. Its count includes its share of the bonds, so a formally empty shell has one too.", "Energies are from the valence-band top, and states are counted down to −17 eV. A shell may have gaps between its marks, so its centre is a mean and needn't be a level. Weight in a distant band can pull a mark far out, and the centre too.", "The shares of the highest filled and the lowest empty state are means over any states that are degenerate with them. Those within 0.3 eV can differ, since a flatter band nearby can outweigh that state.", "The rest of the states lies in shells that aren't named, such as most elements' outer s, or in no orbital, as between the atoms. Most metals' empty p shells aren't projected on, so their neighbours' counts and shares take in part of that weight.", "The empty d shell of Ba is projected on for the shares, and not for the counts.", "The d shell of Ba is wide enough to take in part of the neighbours' states, so its weight in the filled states can be too high.", "These states are calculated without spin–orbit coupling, which would split Ba 5p.", "The remaining notes are on the crystal's structure and ground state.", "r²SCAN can choose the wrong magnetic order, or give one to a crystal that really has none.", "r²SCAN puts the magnetic metals Cr, Fe and Co too low in energy beside many of their compounds, so this crystal's energy above the hull may be too high."], "caution": "The crystal's structure or ground state is in some doubt; see the notes after the results.", "structure": {"cell": {"a": 9.369, "c": 11.581}, "sites": [["Ba", "3a", 0, 0, 0], ["Cr", "18f", 0.0158, 0.1919, 0.3963], ["S", "6c", 0, 0, 0.2623], ["S", "18f", 0.0278, 0.3073, 0.584]], "relaxed_in": "r²SCAN", "starting_structure": "a calculated one from the Alexandria database"}, "values": {"filled_shells": {"Ba 5p": {"electrons_per_atom": 6.0, "centre_eV": -13.51, "lower_mark_eV": -14.4, "upper_mark_eV": -12.7}, "Cr 3d": {"electrons_per_atom": 4.8, "centre_eV": -2.66, "lower_mark_eV": -5.7, "upper_mark_eV": -1.0}, "S 3p": {"electrons_per_atom": 4.8, "centre_eV": -3.97, "lower_mark_eV": -5.8, "upper_mark_eV": -1.7}}, "shares_within_0.3_eV_of_the_valence_band_top_percent": {"Cr 3d": 66, "S 3p": 27, "Ba 5d": 1, "the rest": 6}, "shares_within_0.3_eV_of_the_conduction_band_bottom_percent": {"Cr 3d": 73, "S 3p": 19, "Ba 5d": 1, "the rest": 6}, "shares_of_the_highest_filled_state_percent": {"Cr 3d": 57, "S 3p": 37, "Ba 5d": 1, "the rest": 4}, "shares_of_the_lowest_empty_state_percent": {"Cr 3d": 75, "S 3p": 17, "Ba 5d": 1, "the rest": 7}}, "ground_state": {"method": "r²SCAN", "program": "our DFT code", "energy_above_hull_meV_per_atom": 16, "magnetic_order": "antiferromagnetic"}, "notes_on_the_results": {"notes": ["The highest energy at which Ba 5p holds most of the states is −13.13 eV, with no empty range between that and the next filled states.", "The remaining notes are on the crystal's structure and ground state.", "In its magnetic order, a distortion strains the crystal by up to 0.8% and shifts atoms by up to 0.06 Å, which is averaged out in the structure that is given.", "Calculated moments can open a gap as narrow as this crystal's in one that is really a metal, as r²SCAN's do in TaSe₂, though a real gap may also be wider."]}, "run_times": {"this_property": ["Our DFT code, r²SCAN single point with density of states, 2 runs (30 atoms, 150 k-points, 504-point k-mesh for the density of states, spin-polarised): 5.1 to 5.6 min each on 16 vCPUs (AMD EPYC).", "Of these, the runs added for the analysis of the shells (methods run: r²SCAN) used 82 vCPU-minutes.", "Of these, the runs added for the analysis of the band edges (methods run: r²SCAN) used 89 vCPU-minutes.", "A calculation may also rest on runs that weren't added for it."]}}